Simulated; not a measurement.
{"formula": "YRhF6", "space_group": "R-3", "property": "spin–orbit splittings at the band edges", "method": {"name": "r²SCAN with spin–orbit coupling", "program": "dft", "known_error": "In our tests on 11 semiconductors with no atom heavier than tellurium, r²SCAN's split-off energies were typically 5% under the measured ones (in Carrier and Wei, arXiv:cond-mat/0403409), while its gaps are usually too narrow, and its spin splittings have had only one test against measurement (Sakano et al., arXiv:1205.3005)."}, "notes": ["The bands, and so the gap, were made self-consistent with spin–orbit coupling, with no atom moved.", "The crystal has an inversion, which with time reversal keeps every level twofold, so no band's spins are split.", "Coordinates of k are in the reciprocal axes of the conventional cell.", "The remaining notes are on the crystal's structure and ground state.", "In our tests on compounds of Rh, Ir, Pd, Pt or Au with oxygen or a halogen, the gap in r²SCAN was typically 30 to 50% narrower than HSE06's, which may itself be too wide."], "values": {"r²SCAN_gap_without_the_coupling_eV": 2.58, "r²SCAN_gap_with_the_coupling_eV": 2.45, "valence_top_at": "zone-boundary point k = (0, 0, 1.5)", "conduction_bottom_at": "zone-boundary point k = (0, 0.5, 1)", "valence_split_off_energy_eV": 0.24, "valence_spin_splitting_meV": 0, "valence_spin_splitting_coefficient_α_eV_Å": 0, "conduction_spin_splitting_meV": 0, "conduction_spin_splitting_coefficient_α_eV_Å": 0}, "structure": {"cell": {"a": 5.273, "c": 14.603}, "sites": [["Y", "3a", 0, 0, 0], ["Rh", "3b", 0, 0, 0.5], ["F", "18f", 0.0213, 0.374, 0.2464]], "relaxed_in": "r²SCAN", "starting_structure": "a calculated one from the Alexandria database"}, "ground_state": {"method": "r²SCAN", "program": "dft", "energy_above_hull_meV_per_atom": 67, "magnetic_order": "none"}, "notes_on_the_results": {"notes": ["Without the coupling, the valence edge at the zone-boundary point k = (0, 0, 1.5) has three levels within 60 meV. With it, the second pair of levels there lies 220 meV lower than the first, and the third 264 meV lower. That fits one threefold level which the crystal field has split, with a split-off energy of 237 meV, though the levels' orbitals weren't examined. The coupling has the reverse of its sign in p orbitals, so papers often give this energy a minus sign.", "Without the coupling, the conduction edge isn't a threefold level that lies clear of the other bands, so it gets no split-off energy."]}, "run_times": {"this_property": ["r²SCAN+SOC single point with band energies (8 atoms, 98 k-points, with a search for the band edges over many further k-points): 9 s on 16 vCPUs (AMD EPYC)."]}}